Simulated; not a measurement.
{"material": "amorphous SiO₂/largely crystalline HfO₂ with an oxide layer of 50% Al and 50% La", "family": "dipole layers between amorphous silica and largely crystalline hafnia", "design": {"dopant": "Al", "codopant": "La", "share": 50}, "added_cations_1e14_per_cm2": {"Al": 3.63, "La": 3.63}, "method": "Learned potentials made this structure. NEP89 quenched the two films, and PET-MAD relaxed them, and then, with every mass set to 25 u, melted the middle of the stack at 5000 K, held it at 3200 K for 4.5 ps, cooled it to 1400 K in 9 ps and then to 100 K, and relaxed it. r²SCAN at 500 eV (PAW, Γ point, dipole correction) then relaxed it for up to 12 steps, towards 0.12 eV/Å. Atoms tagged 0 stayed where the potentials put them, and those tagged 2 moved as one body. The undoped stacks' and crystalline oxides' values were calculated beforehand in the DFT code, with the same PAW files. A threshold shift is the vacuum step of a blank, which is the same stack with a layer of HfO₂, less this stack's.", "check_against_measurements": "This method missed its check: for six elements, differences between mean shifts were 0.32 V off, where 0.25 was allowed and predicting no change gives 0.44. That supports a large change's direction, and not its size. The other quantities are unchecked. Measured with Al alone, in other stacks: +40 mV for each 10¹⁴/cm² (Suarez-Segovia et al., IEEE Electron Device Letters), and +0.12 V for 0.56 nm of its oxide (Zheng et al., IEEE Transactions on Electron Devices, 2022).", "limits": "There is no silicon channel, gate metal or fixed charge, and the layer was put at the interface by hand. The potentials have no explicit long-range electrostatics. PET-MAD's energies favour large dipoles more than r²SCAN's do, so it probably exaggerates differences between layers. The slab's free faces can set its gap. The melt's height is fixed by an assumed volume for each oxide, which the added thickness mostly repeats.", "note": "This is one small glass. Its step scatters from glass to glass by 0.6 to 1.2 V, depending on the layer, so only the mean of many is a prediction. A state's shares are as the DFT code divides it among the atoms, and another division would give other shares.", "zero_of_the_shifts": "The blank only adds HfO₂ to HfO₂, which should shift nothing, yet its vacuum step lies 0.26 ± 0.05 V from that of the stack with no layer, for an unknown cause. So the zero of these shifts is unsure by about that much, and those from the blank were mostly more negative than the measured ones.", "threshold_shift_of_all_cells_V": {"mean": -0.405, "standard_error": 0.08, "cells": 128, "mean_from_the_stack_with_no_layer": -0.14}, "r2SCAN": {"vacuum_step_hafnia_less_silica_eV": -0.549, "slab_gap_eV": 4.057, "highest_filled_state_shares": {"O": 0.95, "Si": 0.0, "Hf": 0.05, "La": 0.0, "Al": 0.0}, "lowest_empty_state_shares": {"O": 0.38, "Si": 0.06, "Hf": 0.0, "La": 0.56, "Al": 0.0}, "threshold_shift_V": -1.309, "largest_force_left_eV_per_angstrom": 0.104, "dopants": {"Al": {"effective_coordination_number": 4.4, "oxygen_bond_angstrom": 1.806, "share_of_its_oxygens_on_Si": 0.25, "share_of_its_oxygens_on_Hf": 0.75}, "La": {"effective_coordination_number": 4.33, "oxygen_bond_angstrom": 2.358, "share_of_its_oxygens_on_Si": 0.78, "share_of_its_oxygens_on_Hf": 0.22}}, "Si_O_Si_bridges": 40, "oxygens_on_one_Si": 16, "O_O_bonds": 0}, "structure_from_the_learned_potentials": {"cell_angstrom": [10.5, 10.5, 29.0], "elements": "O O Si O Si O O O O O Si Si O O O O O O O Si O O Si O O O O O Si O O O O Si O Si O Si O O Si O O O Si O O O Si O Si Si Si Si Si O O O O O O O O O Si Si Si Si O Si O Si Hf O O O Hf Hf O O O O O O Hf Hf O O O O O O O O O O O O O O O Hf Hf O O Hf Hf O O Hf Hf O O O Hf O O Hf Hf Hf O Hf O O O O O Hf O O Hf Hf O Hf O O O O Hf Hf O O Hf Hf O O O La La O Al La La Al Al O O O Al O O O O O", "tags": "00010011011110000011101100110101000001010110010010111111110011111000000011221221212122212111122122222211211112222122112211212112221121111212111211111111111111111111", "positions_angstrom": [[3.497, 2.172, 6.267], [4.709, 10.22, 8.594], [0.591, 2.062, 8.629], [7.506, 2.624, 9.173], [2.102, 1.363, 6.277], [1.678, 7.81, 5.169], [0.855, 1.793, 10.194], [6.593, 4.349, 14.008], [9.574, 1.588, 8.285], [8.458, 0.593, 10.548], [6.97, 4.019, 9.655], [9.514, 4.908, 11.227], [9.351, 5.649, 12.633], [1.025, 2.388, 5.611], [9.637, 4.157, 6.36], [4.038, 8.484, 5.821], [7.383, 0.137, 8.236], [5.687, 0.768, 6.427], [3.266, 9.641, 12.791], [8.718, 7.973, 15.0], [10.286, 5.833, 10.136], [10.448, 8.305, 8.902], [4.857, 2.47, 10.1], [7.982, 4.73, 10.689], [1.365, 6.654, 7.549], [8.922, 6.267, 7.98], [8.422, 7.696, 10.437], [2.509, 8.298, 9.716], [2.509, 8.99, 5.927], [10.31, 0.758, 12.505], [2.26, 10.498, 5.402], [5.62, 3.868, 10.531], [4.19, 7.248, 8.198], [8.236, 1.189, 9.104], [9.948, 6.637, 5.634], [6.011, 10.142, 7.568], [7.526, 5.428, 5.94], [4.08, 8.635, 9.296], [5.747, 3.474, 6.342], [4.819, 7.472, 13.216], [4.978, 2.168, 6.881], [10.253, 7.508, 14.458], [3.216, 4.508, 12.749], [4.911, 2.234, 8.524], [9.001, 5.64, 6.488], [3.924, 3.942, 17.796], [5.216, 6.1, 6.302], [1.629, 1.094, 7.825], [3.246, 2.985, 12.316], [0.963, 3.523, 7.989], [4.593, 8.901, 12.374], [9.419, 7.065, 9.344], [5.707, 1.159, 12.574], [7.058, 2.946, 14.679], [1.086, 7.884, 15.346], [8.895, 9.545, 15.396], [4.827, 8.525, 10.755], [3.393, 2.69, 10.719], [6.573, 4.87, 8.394], [2.074, 9.091, 7.48], [6.938, 1.79, 13.419], [5.657, 1.34, 10.952], [6.153, 2.402, 15.899], [4.32, 1.94, 13.061], [0.444, 1.994, 11.742], [6.244, 4.941, 6.787], [4.938, 7.596, 6.829], [1.471, 7.997, 8.475], [6.199, 8.6, 7.102], [1.042, 6.544, 5.95], [1.518, 5.007, 5.667], [0.704, 3.779, 6.386], [9.913, 9.328, 19.693], [8.603, 3.137, 15.205], [6.316, 6.539, 22.016], [9.816, 4.016, 21.826], [4.534, 6.19, 17.652], [8.066, 5.424, 22.308], [8.062, 9.303, 23.762], [0.415, 1.488, 16.086], [6.316, 4.015, 21.824], [4.859, 7.648, 16.071], [2.816, 6.538, 22.017], [1.116, 9.479, 15.544], [4.565, 5.425, 22.308], [1.064, 0.176, 22.294], [8.069, 6.864, 23.828], [7.787, 2.61, 19.938], [9.815, 1.296, 22.008], [2.869, 0.746, 18.287], [1.245, 8.213, 19.582], [9.625, 2.409, 18.144], [1.553, 3.427, 17.668], [4.563, 9.304, 23.766], [4.566, 6.863, 23.831], [8.019, 5.236, 20.038], [6.313, 9.267, 21.812], [4.564, 4.05, 23.777], [9.816, 6.541, 22.006], [4.563, 1.608, 23.823], [9.816, 9.27, 21.81], [6.316, 8.014, 23.398], [6.291, 4.004, 19.674], [4.636, 10.489, 20.236], [2.816, 9.265, 21.812], [7.806, 6.5, 18.062], [9.566, 3.707, 19.712], [1.01, 2.764, 19.978], [4.301, 10.39, 16.063], [1.064, 5.424, 22.307], [9.816, 8.012, 23.393], [1.066, 4.05, 23.779], [1.065, 1.608, 23.825], [3.724, 5.474, 15.774], [2.816, 8.013, 23.399], [2.815, 1.291, 22.006], [9.675, 5.0, 17.931], [4.703, 1.685, 17.034], [9.816, 2.757, 23.406], [6.315, 2.757, 23.404], [3.31, 2.415, 15.733], [0.989, 1.478, 18.438], [8.064, 4.05, 23.78], [3.791, 8.428, 18.29], [2.814, 4.014, 21.823], [2.657, 5.963, 18.494], [2.287, 7.326, 14.401], [4.564, 0.175, 22.292], [1.061, 6.863, 23.828], [6.315, 1.291, 22.01], [10.124, 3.411, 16.456], [2.632, 4.165, 19.505], [8.065, 1.608, 23.826], [2.901, 9.605, 19.584], [1.034, 0.129, 20.136], [4.53, 5.002, 20.148], [0.881, 5.238, 20.133], [1.064, 9.303, 23.765], [0.698, 6.58, 18.593], [8.065, 0.178, 22.293], [8.205, 10.367, 20.139], [9.315, 7.575, 18.931], [6.441, 0.698, 19.607], [2.815, 2.757, 23.402], [6.341, 5.064, 17.92], [10.265, 10.248, 17.935], [5.43, 2.309, 18.957], [2.602, 0.553, 14.556], [8.701, 9.586, 12.054], [1.141, 4.299, 15.359], [3.987, 6.949, 14.759], [1.131, 5.337, 13.446], [6.873, 6.031, 12.674], [2.762, 3.978, 16.357], [5.069, 9.072, 17.169], [5.835, 10.014, 12.715], [0.971, 7.12, 16.718], [6.038, 10.474, 17.84], [10.2, 10.377, 16.194], [6.196, 7.616, 18.137], [7.806, 7.895, 13.668], [8.256, 6.99, 16.177], [1.771, 2.352, 12.698], [10.25, 3.515, 11.631]]}, "structure_after_r2SCAN": {"cell_angstrom": [10.5, 10.5, 29.0], "elements": "O O Si O Si O O O O O Si Si O O O O O O O Si O O Si O O O O O Si O O O O Si O Si O Si O O Si O O O Si O O O Si O Si Si Si Si Si O O O O O O O O O Si Si Si Si O Si O Si Hf O O O Hf Hf O O O O O O Hf Hf O O O O O O O O O O O O O O O Hf Hf O O Hf Hf O O Hf Hf O O O Hf O O Hf Hf Hf O Hf O O O O O Hf O O Hf Hf O Hf O O O O Hf Hf O O Hf Hf O O O La La O Al La La Al Al O O O Al O O O O O", "tags": "00010011011110000011101100110101000001010110010010111111110011111000000011221221212122212111122122222211211112222122112211212112221121111212111211111111111111111111", "positions_angstrom": [[3.497, 2.172, 6.267], [4.709, 10.22, 8.594], [0.591, 2.062, 8.629], [7.512, 2.624, 9.194], [2.102, 1.363, 6.277], [1.678, 7.81, 5.169], [0.855, 1.804, 10.19], [6.356, 4.504, 13.845], [9.574, 1.588, 8.285], [8.486, 0.603, 10.547], [6.94, 4.008, 9.654], [9.42, 4.929, 11.224], [9.273, 5.681, 12.616], [1.025, 2.388, 5.611], [9.637, 4.157, 6.36], [4.038, 8.484, 5.821], [7.383, 0.137, 8.236], [5.687, 0.768, 6.427], [3.094, 9.761, 12.582], [8.522, 8.171, 14.804], [10.262, 5.845, 10.159], [10.448, 8.305, 8.902], [4.803, 2.492, 10.086], [7.909, 4.804, 10.652], [1.365, 6.654, 7.549], [8.922, 6.267, 7.98], [8.394, 7.699, 10.39], [2.506, 8.294, 9.709], [2.509, 8.99, 5.927], [10.399, 0.806, 12.535], [2.26, 10.498, 5.402], [5.585, 3.878, 10.513], [4.19, 7.248, 8.198], [8.236, 1.189, 9.104], [9.948, 6.637, 5.634], [6.011, 10.142, 7.568], [7.526, 5.428, 5.94], [4.076, 8.653, 9.284], [5.747, 3.474, 6.342], [4.659, 7.589, 13.123], [4.978, 2.168, 6.881], [10.064, 7.79, 14.188], [3.186, 4.684, 12.578], [4.911, 2.234, 8.524], [9.001, 5.64, 6.488], [3.704, 4.145, 17.616], [5.216, 6.1, 6.302], [1.629, 1.094, 7.825], [3.199, 3.14, 12.228], [0.963, 3.523, 7.989], [4.468, 9.032, 12.315], [9.414, 7.061, 9.335], [5.61, 1.246, 12.552], [6.865, 3.13, 14.546], [0.87, 8.103, 15.144], [8.684, 9.744, 15.184], [4.829, 8.583, 10.73], [3.33, 2.767, 10.641], [6.573, 4.87, 8.394], [2.074, 9.091, 7.48], [6.832, 1.943, 13.336], [5.581, 1.349, 10.922], [5.956, 2.591, 15.762], [4.233, 2.081, 12.987], [0.409, 2.069, 11.718], [6.244, 4.941, 6.787], [4.938, 7.596, 6.829], [1.471, 7.997, 8.475], [6.199, 8.6, 7.102], [1.042, 6.544, 5.95], [1.518, 5.007, 5.667], [0.704, 3.779, 6.386], [9.669, 9.554, 19.473], [8.394, 3.371, 15.054], [6.076, 6.771, 21.79], [9.576, 4.248, 21.6], [4.308, 6.398, 17.498], [7.825, 5.656, 22.082], [7.821, 9.535, 23.536], [0.204, 1.708, 15.887], [6.075, 4.247, 21.598], [4.644, 7.836, 15.927], [2.575, 6.771, 21.791], [0.902, 9.688, 15.396], [4.325, 5.657, 22.082], [0.824, 0.408, 22.068], [7.828, 7.096, 23.602], [7.56, 2.85, 19.72], [9.574, 1.528, 21.782], [2.636, 0.943, 18.065], [1.014, 8.452, 19.325], [9.412, 2.637, 17.939], [1.335, 3.634, 17.469], [4.322, 9.536, 23.54], [4.325, 7.095, 23.605], [7.78, 5.472, 19.807], [6.072, 9.499, 21.586], [4.323, 4.282, 23.551], [9.575, 6.774, 21.78], [4.323, 1.84, 23.596], [9.575, 9.502, 21.584], [6.076, 8.246, 23.172], [6.054, 4.229, 19.454], [4.39, 10.723, 20.02], [2.575, 9.497, 21.586], [7.592, 6.709, 17.855], [9.342, 3.938, 19.496], [0.788, 2.982, 19.773], [4.113, 10.564, 15.894], [0.824, 5.656, 22.081], [9.575, 8.244, 23.167], [0.826, 4.282, 23.553], [0.824, 1.84, 23.598], [3.495, 5.661, 15.603], [2.575, 8.245, 23.173], [2.574, 1.523, 21.78], [9.458, 5.219, 17.715], [4.476, 1.871, 16.862], [9.575, 2.99, 23.18], [6.074, 2.989, 23.178], [3.103, 2.6, 15.548], [0.757, 1.682, 18.234], [7.823, 4.282, 23.554], [3.609, 8.616, 18.139], [2.573, 4.247, 21.597], [2.401, 6.17, 18.262], [2.112, 7.566, 14.242], [4.323, 0.407, 22.066], [0.82, 7.095, 23.602], [6.074, 1.523, 21.784], [9.928, 3.64, 16.263], [2.385, 4.381, 19.289], [7.824, 1.84, 23.6], [2.675, 9.817, 19.369], [0.79, 0.354, 19.917], [4.301, 5.27, 19.91], [0.633, 5.466, 19.915], [0.823, 9.535, 23.538], [0.462, 6.807, 18.377], [7.824, 0.41, 22.067], [7.982, 10.606, 19.921], [9.082, 7.796, 18.727], [6.214, 0.927, 19.422], [2.574, 2.989, 23.176], [6.11, 5.292, 17.706], [9.998, 10.479, 17.721], [5.192, 2.524, 18.774], [2.425, 0.7, 14.383], [8.908, 9.536, 11.968], [0.97, 4.492, 15.153], [3.796, 7.122, 14.628], [1.113, 5.535, 13.265], [6.704, 6.171, 12.531], [2.556, 4.165, 16.174], [4.906, 9.255, 17.017], [5.652, 10.127, 12.776], [0.685, 7.293, 16.476], [5.831, 10.686, 17.666], [9.972, 10.611, 15.985], [6.025, 7.868, 17.938], [7.64, 8.069, 13.45], [8.078, 7.165, 15.955], [1.707, 2.573, 12.63], [10.081, 3.492, 11.556]]}, "run_times": ["melt and quench of 2 cells with the learned potential PET-MAD, 64 runs (164 atoms): 2,289 to 4,539 s each on 4 vCPUs (AMD EPYC, Intel Xeon).", "r²SCAN relaxation, 128 runs (164 atoms): 127 to 995 s each on 16 vCPUs (AMD EPYC, Intel Xeon).", "HSE06 single point, 4 runs (164 atoms): 463 to 758 s each on 16 vCPUs (AMD EPYC)."]}